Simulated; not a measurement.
{"formula": "Ac2MgH8", "space_group": "Imm2", "property": "orbital make-up of the electronic states", "method": {"name": "r²SCAN, with Löwdin's projections of the states", "program": "our DFT code", "known_error": "In our tests on 61 crystals, our DFT code and VASP agreed within 0.05 eV on a centre and 1 point on a share nine times in ten, but another choice of orbitals often changes a share by 10 to 60% of itself, and typically moves a centre by 0.1 eV, or by 0.3 for an early metal's d and 0.7 for a metal's p."}, "notes": ["Our DFT code projects the states on free atoms' orbitals, made orthogonal by Löwdin's method, and our own script averages over energy, so counts and shares are approximate.", "A shell's centre is the mean energy of the middle 80% of its filled states, over all its element's atoms, and its marks are the means around their 10% and 90% points. Its count includes its share of the bonds, so a formally empty shell has one too.", "Energies are from the valence-band top, and states are counted down to −12 eV, or −17 for Ac 6d. A shell may have gaps between its marks, so its centre is a mean and needn't be a level. Weight in a distant band can pull a mark far out, and the centre too.", "The shares of the highest filled and the lowest empty state are means over any states that are degenerate with them. Those within 0.3 eV can differ, since a flatter band nearby can outweigh that state.", "The rest of the states lies in shells that aren't named, such as most elements' outer s, or in no orbital, as between the atoms. Most metals' empty p shells aren't projected on, so their neighbours' counts and shares take in part of that weight.", "The d shell of Ac is wide enough to take in part of the neighbours' states, so its weight in the filled states can be too high.", "The f shell of Ac is empty in the free atom, so its count is mixed in from other states, and its weight in the filled states depends much on the projection.", "r²SCAN puts the empty f levels of Ac too low, so their share of the lowest empty states can be too high.", "The values leave out spin–orbit coupling.", "The remaining notes are on the crystal's structure and ground state.", "The gap in r²SCAN is typically 20 to 30% too narrow, by our tests."], "structure": {"cell": {"a": 5.232, "b": 11.904, "c": 4.242}, "sites": [["Ac", "4d", 0, 0.3281, 0], ["Mg", "2a", 0, 0, 0.1136], ["H", "4c", 0.2501, 0, 0.4703], ["H", "4d", 0, 0.2055, 0.4965], ["H", "8e", 0.2416, 0.1293, 0.0026]], "relaxed_in": "r²SCAN", "starting_structure": "a calculated one from the Alexandria database"}, "values": {"filled_shells": {"Ac 6d": {"electrons_per_atom": 2.0, "centre_eV": -2.54, "lower_mark_eV": -5.4, "upper_mark_eV": -1.1}, "Ac 5f": {"electrons_per_atom": 0.5, "centre_eV": -1.6, "lower_mark_eV": -3.2, "upper_mark_eV": -0.5}, "H 1s": {"electrons_per_atom": 1.2, "centre_eV": -2.22, "lower_mark_eV": -4.1, "upper_mark_eV": -0.8}}, "shares_within_0.3_eV_of_the_valence_band_top_percent": {"H 1s": 73, "Ac 5f": 18, "Ac 6d": 7, "the rest": 2}, "shares_within_0.3_eV_of_the_conduction_band_bottom_percent": {"Ac 6d": 68, "Ac 5f": 18, "H 1s": 4, "the rest": 9}, "shares_of_the_highest_filled_state_percent": {"H 1s": 78, "Ac 5f": 18, "Ac 6d": 2, "the rest": 3}, "shares_of_the_lowest_empty_state_percent": {"Ac 6d": 71, "Ac 5f": 17, "H 1s": 3, "the rest": 9}}, "ground_state": {"method": "r²SCAN", "program": "our DFT code", "energy_above_hull_meV_per_atom": 32, "magnetic_order": "none"}, "run_times": {"this_property": ["Our DFT code, r²SCAN single point with density of states (11 atoms, 7×7×7 k-mesh, 14×14×14 k-mesh for the density of states): 41 s on 16 vCPUs (Intel Xeon)."]}}